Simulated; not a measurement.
{"formula": "CoZnAs", "space_group": "P4/nmm", "property": "plasma frequency and Fermi velocity", "method": {"name": "r²SCAN", "program": "The DFT code and BoltzTraP2 26.3.1", "known_error": "In our tests on 28 metals, its plasma frequencies missed the measured ones by 13% in the median and were mostly too high, most of all in the magnets Fe and FeSn, at 1.7 and 2.6 times the measured."}, "notes": ["BoltzTraP2 interpolated the bands from 126 irreducible k-points. The sums over the Fermi surface are at 300 K, without spin–orbit coupling. The plasma frequency is Drude's, unscreened. All electrons are taken to have one mean free path λ, which isn't calculated. Correlations that make electrons heavier are left out.", "These are the figures of the magnetic order that is given, and can change much with that order.", "The remaining notes are on the crystal's structure and ground state.", "r²SCAN puts the magnetic metals Cr, Fe and Co too low in energy beside many of their compounds, so one that has been made can seem unstable, most of all where that element is among its competing phases.", "r²SCAN can give a metal moments that are too large, or that the real one lacks, and can choose the wrong order."], "caution": "The crystal's structure or ground state is in some doubt; see the notes after the results.", "values": {"plasma_frequency_eV": 3.26, "rms_fermi_velocity_1e5_m_per_s": 4.01, "resistivity_times_mean_free_path_1e-16_ohm_m2": 19.3, "lowest_plasma_frequency_eV": 1.44, "highest_plasma_frequency_eV": 3.85, "resistivity_times_mean_free_path_along_best_axis_1e-16_ohm_m2": 13.9, "resistivity_times_mean_free_path_along_worst_axis_1e-16_ohm_m2": 83.3}, "structure": {"origin_choice": 2, "cell": {"a": 3.925, "c": 5.496}, "sites": [["Co", "2a", 0.75, 0.25, 0], ["Zn", "2c", 0.25, 0.25, 0.296], ["As", "2c", 0.25, 0.25, 0.7468]], "relaxed_in": "r²SCAN", "starting_structure": "a calculated one, made by putting other elements into a structure from the Materials Project or the Crystallography Open Database and relaxing it with the learned potential PET-OMat"}, "ground_state": {"method": "r²SCAN", "program": "dft", "energy_above_hull_meV_per_atom": 33, "magnetic_order": "antiferromagnetic", "kind_of_order_is_decided_in_this_method": false}, "notes_on_the_results": {"notes": ["The plasma frequency is 3.85 eV in the ab plane and 1.44 along c, with a root mean square of 3.26. On their own k-mesh, these sums have 0.36 states per eV and atom at the Fermi level.", "The resistivity times λ is 13.9 × 10⁻¹⁶ Ω m² in the ab plane and 83.3 along c, with a harmonic mean of 19.3.", "The remaining notes are on the crystal's structure and ground state.", "The magnetic order is undecided, since the lowest states are too close to rank with confidence."]}, "run_times": {"this_property": ["r²SCAN single point with band energies, 3 runs (12 atoms, 486 k-points, spin-polarised): from 16 s (bands at 126 k-points) to 42 s (bands at 320 k-points) on 16 vCPUs (AMD EPYC), summing to 75 s.", "BoltzTraP2, band interpolation and Boltzmann transport, 2 runs (12 atoms, 12 bands): 5 s (56 irreducible k-points) and 5 s (126 irreducible k-points) on 4 vCPUs (AMD EPYC).", "Together these used 21 vCPU-minutes."]}}